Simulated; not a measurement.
{"formula": "Ho2NBr3", "space_group": "C2/m", "property": "Bader charges", "method": {"name": "r²SCAN+rVV10, with Bader's analysis of the density", "program": "our DFT code", "known_error": "In our tests on ten compounds of lanthanides with 4f in the core, our DFT code's charge on the lanthanide was 0.03 to 0.08 e higher than VASP's, and no other element's differed by more."}, "notes": ["Sites are numbered by element in the order of the structure's list, and are given only where an element's atoms differ by 0.05 e or more.", "A Bader charge is not an oxidation state: in a salt it's usually smaller, and in an alloy it also counts how the atoms share the space.", "Our own script averages the atoms' charges, and gives any maximum of the density on a bond between two like atoms of a non-metal or metalloid to those atoms.", "The remaining notes are on the crystal's structure and ground state.", "Ho is calculated as trivalent, with its 4f electrons held in the core, so their moment and levels are left out. Its PAW file is pslibrary's, regenerated with an added f projector that was set by agreement with VASP.", "The gap in r²SCAN+rVV10 is usually too narrow, but the 4f levels that are left out, above all Pr's and Tb's, can really lie inside a wide gap, and make the real one narrower still."], "caution": "The crystal's structure or ground state is in some doubt; see the notes after the results.", "values": {"mean_charges_e": {"Ho": 1.96, "N": -1.81, "Br": -0.71}, "charges_of_unlike_sites_e": {"Ho1": 1.93, "Ho2": 2.0}, "mean_basin_volumes_Å3": {"Ho": 15.1, "N": 16.9, "Br": 33.9}}, "structure": {"cell": {"a": 16.804, "b": 3.818, "c": 10.952, "beta": 121.59}, "sites": [["Ho", "4i", 0.0802, 0, 0.4557], ["Ho", "4i", 0.3657, 0, 0.2139], ["N", "4i", 0.0741, 0, 0.654], ["Br", "4i", 0.1631, 0, 0.015], ["Br", "4i", 0.2758, 0, 0.383], ["Br", "4i", 0.4525, 0, 0.7604]], "relaxed_in": "r²SCAN+rVV10", "starting_structure": "a calculated one, made by putting other elements into a structure from the Materials Project or the Crystallography Open Database and relaxing it with the learned potential PET-OMat"}, "ground_state": {"method": "r²SCAN+rVV10", "program": "our DFT code", "energy_above_hull_meV_per_atom": 6, "magnetic_order_without_4f_moments": "none"}, "notes_on_the_results": {"notes": ["The remaining notes are on the crystal's structure and ground state.", "The crystal lies 6 meV per atom above another structure of this formula, one built by analogy with a form of Gd₂NBr₃, in space group P-1."]}, "run_times": {"this_property": ["Our DFT code, r²SCAN+rVV10 single point with Bader charges (12 atoms, 144 k-points): 22 s on 16 vCPUs (Intel Xeon)."]}}